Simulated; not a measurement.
{"formula": "Y4SnBi2", "space_group": "I-42d", "property": "relaxed structure and formation energy", "method": {"name": "r²SCAN+rVV10", "program": "our DFT code", "known_error": "On compounds with a large volume per atom in our tests, it missed measured formation enthalpies by 0.06 eV per atom and volumes by 1.7% on average. Its competing phases and elements may have used any of our builds. Put on one zero, their energies agreed within 0.13 meV per atom in nine of ten, but about one magnetic run in fifty ended in another state."}, "notes": ["A learned potential took the relaxation's first steps, and DFT finished it. No distortion of lower symmetry was looked for, except any that an order of spins or orbitals brings, so the crystal may be unstable against one.", "The values with spin–orbit coupling rest on a further run, with no atom moved and the spins started along c. All the others leave it out. In our tests on six compounds, our DFT code and VASP differed by 0.01 eV per atom on average in the coupling's effect on the formation energy.", "The hull is built from a list of measured and predicted phases of these elements, in the same method. Most of those were relaxed by a learned potential and then loosely by DFT, which in a few left the potential's cell as it was.", "In our tests the cohesive energies of 22 transition metals missed by 0.4 eV per atom on average, and a compound carries its elements' errors in proportion.", "Without spin–orbit coupling, which lowers free atoms of Tl, Pb, Bi and Po, the cohesive energy is too high.", "The states at the Fermi level are averaged over about 0.1 eV.", "The formation energy is relative to hcp Y (ferromagnetic in r²SCAN+rVV10, unlike the real metal; the moments lower that metal by about 40 meV per Y atom), grey Sn and rhombohedral Bi.", "Our list of phases has no other structure of this formula, so none was compared.", "r²SCAN+rVV10 can give a metal moments that are too large, or that the real one lacks, and can choose the wrong order."], "values": {"formation_energy_eV_per_atom": -0.952, "energy_above_hull_meV_per_atom": 48, "cohesive_energy_eV_per_atom": 4.66, "band_gap_eV": 0.0, "states_at_fermi_level_per_eV_per_atom": 0.4, "unenhanced_sommerfeld_coefficient_mJ_per_K2_per_mol_of_atoms": 0.94, "density_g_per_cm3": 7.31, "volume_Å3_per_atom": 28.96, "magnetic_order": "ferromagnetic", "kind_of_order_is_decided_in_this_method": true, "net_moment_μB_per_formula_unit": 2.0, "formation_energy_with_spin_orbit_eV_per_atom": -0.936, "band_gap_with_spin_orbit_eV": 0.0, "states_at_fermi_level_with_spin_orbit_per_eV_per_atom": 0.41, "dimensions_of_bonding": 3, "is_polar": false, "nearest_neighbours_Å": {"Y–Sn": 3.07, "Y–Bi": 3.13}, "neighbours": {"Y": "2 Sn at 3.07 and 3.34 Å, 4 Bi at 3.13 to 3.35 Å and 3 Y (1 at 3.50, 1 at 3.61 and 1 at 3.62 Å)", "Sn": "8 Y (4 at 3.07 and 4 at 3.34 Å)", "Bi": "8 Y at 3.13 to 3.35 Å"}, "lowest_mixture_of_other_formulas": [{"formula": "YBi", "space_group": "Fm-3m", "share_of_atoms": 0.429, "formation_energy_eV_per_atom": -1.141, "structure_is_from": "the Materials Project"}, {"formula": "Y5Sn3", "space_group": "P6_3/mcm", "share_of_atoms": 0.381, "formation_energy_eV_per_atom": -0.895, "structure_is_from": "the Materials Project"}, {"formula": "Y5Bi3", "space_group": "Pnma", "share_of_atoms": 0.191, "formation_energy_eV_per_atom": -0.889, "structure_is_from": "the Materials Project"}], "energy_above_that_mixture_meV_per_atom": 48}, "structure": {"cell": {"a": 9.288, "c": 9.4}, "sites": [["Y", "16e", 0.0718, 0.1814, 0.2982], ["Sn", "4a", 0, 0, 0], ["Bi", "8d", 0.38, 0.25, 0.125]], "relaxed_in": "r²SCAN+rVV10", "before_relaxation": {"source": "a guess, made by putting other elements into another crystal's structure, and relaxing or resizing it with learned potentials", "space_group": "I-42d", "cell": {"a": 9.319, "c": 9.34}, "sites": [["Y", "16e", 0.0693, 0.1818, 0.3008], ["Sn", "4a", 0, 0, 0], ["Bi", "8d", 0.3766, 0.25, 0.125]]}}, "notes_on_the_results": {"notes": ["The relaxed crystal is itself among the listed phases, one built by analogy with a form of La₄SnBi₂."]}, "run_times": {"relaxation_and_ground_state": ["The learned potential PET-MAD, first guess at the structure, which DFT may not use (14 atoms): 13 s on 4 vCPUs (Intel Xeon).", "Our DFT code, r²SCAN+rVV10 single point, 2 runs (14 atoms): 17 s (3×3×3 k-mesh, spin-polarised) and 17 s (5×5×5 k-mesh, light settings) on 4 vCPUs (AMD EPYC).", "Our DFT code, r²SCAN+rVV10 single point, 8 runs (14 atoms): from 10 s to 92 s (both of those: 5×5×5 k-mesh, spin-polarised, light settings) on 16 vCPUs, summing to 4.2 min.", "Our DFT code, r²SCAN+rVV10 relaxation, 2 runs (14 atoms, 5×5×5 k-mesh): 11 s (4 steps) and 23 s (spin-polarised, 5 steps) on 16 vCPUs (AMD EPYC).", "Our DFT code, r²SCAN+rVV10 single point with band energies, 2 runs (14 atoms, 6×6×6 k-mesh, spin-polarised): 18 s (bands at 3 k-points) and 75 s (bands at 59 k-points) on 16 vCPUs.", "Our DFT code, r²SCAN+rVV10 single point with density of states (14 atoms, 75 k-points, 600-point k-mesh for the density of states, spin-polarised): 21 s on 16 vCPUs (AMD EPYC).", "Our DFT code, r²SCAN+rVV10+SOC single point with density of states (14 atoms, 75 k-points, 600-point k-mesh for the density of states): 72 s on 16 vCPUs (AMD EPYC).", "Together these used 2.2 vCPU-hours."]}}